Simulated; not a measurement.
{"formula": "PbTiO3", "space_group": "C2/m", "property": "spin–orbit splittings at the band edges", "method": {"name": "r²SCAN with spin–orbit coupling", "program": "dft", "known_error": "In our tests on 11 semiconductors with no atom heavier than tellurium, r²SCAN's split-off energies were typically 5% under the measured ones (in Carrier and Wei, arXiv:cond-mat/0403409), while its gaps are usually too narrow, and its spin splittings have had only one test against measurement (Sakano et al., arXiv:1205.3005)."}, "notes": ["The bands, and so the gap, were made self-consistent with spin–orbit coupling, with no atom moved.", "The crystal has an inversion, which with time reversal keeps every level twofold, so no band's spins are split.", "Coordinates of k are in the reciprocal axes of the conventional cell.", "The remaining notes are on the crystal's structure and ground state.", "The gap in r²SCAN+rVV10 is typically 20 to 30% too narrow, by our tests.", "With spin–orbit coupling a gap in r²SCAN+rVV10 is usually too narrow, so it needn't be nearer the real one than the gap without."], "caution": "The crystal's structure or ground state is in some doubt; see the notes after the results.", "structure": {"cell": {"a": 13.929, "b": 3.514, "c": 6.817, "beta": 113.31}, "sites": [["Pb", "4i", 0.1072, 0, 0.308], ["Ti", "4i", 0.3415, 0, 0.1669], ["O", "4i", 0.1814, 0, 0.9575], ["O", "4i", 0.3224, 0, 0.4108], ["O", "4i", 0.4804, 0, 0.2355]], "relaxed_in": "r²SCAN+rVV10", "starting_structure": "a calculated one from the Alexandria database"}, "values": {"r²SCAN_gap_without_the_coupling_eV": 2.8, "r²SCAN_gap_with_the_coupling_eV": 2.59, "valence_top_at": "near k = (0.46, 0.5, 0)", "conduction_bottom_at": "zone-boundary point k = (1, 0, −0.5)", "valence_spin_splitting_meV": 0, "valence_spin_splitting_coefficient_α_eV_Å": 0, "conduction_spin_splitting_meV": 0, "conduction_spin_splitting_coefficient_α_eV_Å": 0}, "ground_state": {"method": "r²SCAN+rVV10", "program": "dft", "energy_above_hull_meV_per_atom": 127, "magnetic_order": "none"}, "notes_on_the_results": {"notes": ["Without the coupling, neither edge is a threefold level that lies clear of the other bands, so no split-off energy is given.", "The remaining notes are on the crystal's structure and ground state.", "The crystal lies 127 meV per atom above another structure of this formula, a measured one (COD 2107521) in space group P4mm."]}, "run_times": {"this_property": ["r²SCAN single point, 2 runs (10 atoms): 7 s (64 k-points) and 14 s (288 k-points) on 4 vCPUs (AMD EPYC).", "r²SCAN single point with band energies, 3 runs (10 atoms, 64 k-points): from 7 s (bands at 15 k-points) to 13 s (bands at 112 k-points) on 4 vCPUs (AMD EPYC), summing to 28 s.", "r²SCAN+SOC single point with band energies (10 atoms, 64 k-points, with a search for the band edges over many further k-points): 6 s on 16 vCPUs (AMD EPYC).", "Together these used 4.9 vCPU-minutes."]}}